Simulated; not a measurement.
{"material": "amorphous Zn₅₀Ge₂₈W₁₇Al₅ oxide", "nominal_atomic_percent": {"Al": 1.89, "Ge": 10.59, "O": 62.19, "W": 6.43, "Zn": 18.9}, "how_its_cells_were_made": "The learned potential PET-MAD-S 1.6 cooled 6 melts of about 100 atoms (starting temperature 3000 to 3500 K) at 67 to 77 K/ps, with its pressure corrected to DFT's, to 45% of their starting temperature, and then to 300 K in a few ps. VASP, in r²SCAN+rVV10 without spin, then relaxed each glass's atoms and volume at 0 K. Springs kept the hot anions from pairing. So fast a quench leaves more disorder than a real glass has, and the composition may really crystallise or unmix.", "cell": "Number 6 of 6. One cell's values scatter about the glass's.", "atoms_in_the_cell": {"Al": 2, "Ge": 11, "O": 62, "W": 6, "Zn": 19}, "structure": {"method": "A learned potential's quench, last relaxed in r²SCAN+rVV10 by our DFT code.", "cubic_cell_side_angstrom": 11.017, "positions_angstrom": {"Al": [[5.54, 0.18, 5.81], [5.06, 7.79, 5.24]], "Ge": [[5.07, 0.51, 9.2], [5.84, 8.9, 7.68], [10.71, 10.31, 0.16], [7.93, 10.44, 9.26], [7.9, 0.25, 3.45], [2.79, 2.53, 2.19], [9.99, 6.2, 3.69], [6.19, 2.84, 2.53], [0.36, 4.44, 5.82], [6.49, 5.73, 4.07], [8.56, 4.3, 6.61]], "O": [[0.52, 8.39, 6.93], [0.39, 0.14, 7.54], [1.88, 1.04, 2.43], [8.39, 5.96, 2.99], [8.01, 3.16, 2.25], [0.88, 10.41, 4.81], [0.07, 2.77, 8.99], [5.54, 2.02, 6.26], [4.07, 5.18, 10.44], [4.6, 4.49, 7.55], [9.23, 10.05, 6.05], [7.15, 0.48, 5.05], [9.38, 7.78, 1.38], [0.67, 2.76, 5.87], [5.75, 3.7, 0.96], [4.16, 0.14, 4.71], [3.32, 8.24, 5.63], [1.94, 8.87, 2.83], [9.34, 9.92, 10.17], [3.3, 6.42, 2.29], [4.79, 6.03, 4.73], [10.9, 3.91, 0.68], [5.4, 2.24, 9.27], [8.27, 0.91, 8.35], [9.45, 1.13, 3.62], [2.22, 4.07, 2.72], [3.59, 8.0, 0.25], [6.2, 6.24, 2.23], [3.51, 0.08, 9.8], [5.51, 10.94, 7.63], [10.63, 10.13, 1.87], [7.92, 5.89, 11.01], [1.36, 6.12, 10.88], [4.86, 8.94, 9.14], [10.65, 1.11, 0.24], [8.53, 2.94, 10.35], [1.94, 4.69, 8.56], [6.12, 3.96, 3.88], [3.01, 1.99, 7.66], [1.6, 5.64, 5.55], [4.68, 8.53, 3.35], [6.75, 7.44, 4.55], [6.58, 1.02, 2.51], [8.73, 2.75, 5.83], [1.31, 9.97, 10.65], [5.79, 9.38, 5.92], [7.53, 9.07, 8.27], [6.48, 10.92, 10.23], [5.52, 7.26, 7.08], [2.55, 7.41, 8.59], [2.85, 2.4, 0.41], [7.5, 5.34, 5.67], [6.8, 8.36, 0.63], [10.01, 7.78, 4.47], [0.33, 6.47, 2.65], [7.54, 4.27, 8.05], [4.43, 2.19, 2.71], [4.08, 10.16, 1.42], [10.29, 4.56, 4.33], [3.34, 3.44, 5.19], [8.04, 9.62, 3.11], [10.14, 5.0, 6.97]], "W": [[10.32, 2.72, 10.55], [4.12, 3.0, 6.68], [2.56, 5.9, 9.62], [11.0, 9.94, 6.32], [3.44, 8.25, 2.11], [7.78, 7.06, 1.32]], "Zn": [[4.74, 5.52, 1.24], [8.44, 0.94, 6.41], [2.82, 9.82, 4.75], [7.71, 4.14, 0.66], [5.31, 9.32, 0.01], [0.19, 0.51, 3.13], [9.02, 3.05, 3.87], [10.92, 8.41, 2.62], [4.74, 0.21, 2.89], [2.9, 9.12, 9.61], [2.6, 0.3, 0.53], [1.1, 1.98, 7.52], [7.26, 2.56, 8.81], [8.21, 8.59, 4.73], [2.1, 7.2, 6.6], [4.38, 3.18, 10.59], [6.19, 5.55, 7.28], [1.18, 5.2, 1.56], [3.13, 5.19, 4.22]]}}, "density": {"method": "The volume that VASP's r²SCAN+rVV10 gave after the learned potential's quench.", "known_error": "It was 4% from the measured density (root mean square) in 45 oxide glasses and dense films.", "g_per_cm3": 5.2}, "thermal_conductivity": {"method": "Calculated by the harmonic theory of Allen and Feldman, in r²SCAN+rVV10 without spin, by our plane-wave PAW DFT code. That relaxed the cell's atoms again at its volume, to 0.003 eV/Å, and found its force constants by perturbation theory, at 500 eV and Γ. They were interpolated to 4×4×4 wavevectors, with the long-ranged forces of the Born charges. A mode's diffusivity sums its couplings to the others by the heat flux, and we gave that sum's delta function a Gaussian's standard deviation of 1 meV, which is four spacings of the lower half of the modes. The modes have Bose–Einstein statistics, and the structure is frozen at every temperature. Anharmonicity, the long free paths of sound waves, any electrons' heat and a film's interfaces are left out.", "known_error": "It usually reads low, and it failed its check on films. For about 55 bulk oxide glasses at room temperature, it gave a median 0.8 of the measured value, and 0.65 to 1.1 for eight in ten. About a quarter of those were measured as diffusivities, which we multiplied by our own heat capacities. For 19 oxide and nitride films the median was 0.8 too, but that range was 0.5 to 1.6, and it predicted the changes between one laboratory's films no better than assuming none. In–Zn and In–Ga–Zn oxides read 0.45 to 0.75, and no oxide of Hf or Zr could be checked. Other temperatures are nearly unchecked, and the cold values can be much lower still, as Si₃N₄'s was at 100 K.", "at_300_k_w_per_m_k": 0.575, "along_x_y_and_z_at_300_k_w_per_m_k": [0.59, 0.624, 0.512], "by_temperature_w_per_m_k": {"100 K": 0.357, "150 K": 0.451, "200 K": 0.508, "250 K": 0.547, "300 K": 0.575, "400 K": 0.612, "500 K": 0.633, "600 K": 0.646}}, "dielectric_response": {"method": "Perturbation theory in r²SCAN+rVV10 by our DFT code, on a shifted 2×2×2 mesh, with the ions' part from the harmonic modes at Γ. One soft mode can dominate that part in a cell.", "known_error": "These weren't themselves checked against measurements. In 356 oxide cells both constants were a median 2% above those of a method in VASP, whose static constant erred by about 25% against measured oxides. That one was 1.6 to 1.8 times too high for five of nine films with much La or Zr, and only 0.4 to 0.6 of the four highest measured constants, those of Nb₂O₅, SrTa₂O₆, LaLuO₃ and a bismuth borate.", "electronic_dielectric_constant": 3.39, "static_dielectric_constant": 9.52, "mean_born_charges_e": {"Al": 3.07, "Ge": 3.37, "O": -1.79, "W": 4.26, "Zn": 2.22}}, "run_times": ["r²SCAN+rVV10 relaxation, perturbation theory with a field and Allen–Feldman sums in our DFT code (100 atoms): 623 s on 16 vCPUs (AMD EPYC)."]}